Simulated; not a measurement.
{"formula": "Sr2Mn2CmO7", "space_group": "I4/mmm", "property": "magnetic ground state among collinear orders", "method": {"name": "r²SCAN+U (U = 1.7 eV on Mn)", "program": "dft", "known_error": "On oxides and halides with a U in our tests, it told rightly whether a magnet has a net moment or is an antiferromagnet in 158 of 184, missed measured ordered moments by 0.3 μB on average, and gave an order to 10 of 11 that really have none."}, "notes": ["The moments are spins alone, and a site's is that within a sphere whose radius is about 0.4 of its atom's shortest bond.", "The values with spin–orbit coupling rest on a further run, with no atom moved and the spins started along c. All the others leave it out.", "The polarisation is averaged over about 0.1 eV.", "Nearly all the compounds of Cm from which the hull is built are copies of like elements' compounds, so a missing competing phase is likelier than usual."], "caution": "Some of these results are doubtful; see the notes after them.", "values": {"magnetic_order": "ferrimagnetic", "kind_of_order_is_decided_in_this_method": false, "net_moment_μB_per_formula_unit": 0.0, "site_moments_μB": {"Mn": 3.05, "Cm": -6.64}, "spin_polarisation_at_fermi_level_percent": 100, "whole_band_gap_of_the_insulating_spin_eV": 2.75, "with_spin_orbit": {"sizes_of_spin_moments_μB": {"Mn": 3.05, "Cm": 6.47}, "net_spin_moment_μB_per_formula_unit": 0.16}, "without_it_on_the_same_k_points": {"sizes_of_spin_moments_μB": {"Mn": 3.05, "Cm": 6.64}, "net_spin_moment_μB_per_formula_unit": 0.0}, "list_of_orders": [{"order": "the ground state's order (spins opposed in all of the Cm–Mn pairs at 3.34 Å, none of the Mn–Mn pairs at 3.87 Å and none at 6.68 Å)", "energy_meV_per_magnetic_atom": -4.5}, {"order": "spins opposed in all of the Cm–Mn pairs at 3.34 Å, none of the Mn–Mn pairs at 3.87 Å and half at 6.68 Å", "energy_meV_per_magnetic_atom": -4.4}, {"order": "spins opposed in half of the Cm–Mn pairs at 3.34 Å, all of the Mn–Mn pairs at 3.87 Å and half at 6.68 Å", "energy_meV_per_magnetic_atom": -3.0}, {"order": "parallel spins", "energy_meV_per_magnetic_atom": 0}]}, "structure": {"cell": {"a": 3.854, "c": 19.917}, "sites": [["Sr", "4e", 0, 0, 0.183], ["Mn", "4e", 0, 0, 0.4031], ["Cm", "2a", 0, 0, 0], ["O", "2b", 0, 0, 0.5], ["O", "4e", 0, 0, 0.3072], ["O", "8g", 0, 0.5, 0.0902]], "relaxed_in": "r²SCAN+U (U = 1.7 eV on Mn)", "starting_structure": "a calculated one, made by putting other elements into a structure from the Materials Project or the Crystallography Open Database, with its cell estimated from like compounds, by learned potentials and a fit to DFT's volumes"}, "ground_state": {"method": "r²SCAN+U", "program": "dft", "energy_above_hull_meV_per_atom": 10}, "notes_on_the_results": {"notes": ["By their coarse meshes of k-points, the list's energies can be several meV off.", "The magnetic order is undecided, since the lowest states are too close to rank with confidence. One of them has a net moment of 7.0 μB per formula unit, and the values are for another. Spins are opposed in all of the Cm–Mn pairs at 3.34 Å and in none of the Cm–Cm pairs at 3.85 Å. The pairs that O bridges at over 140° are Mn–O–Mn at 3.86 Å (172 to 180°), all parallel; and Cm–O–Cm at 5.45 Å (180°), all parallel.", "This is the lowest state found from 11 collinear starts. The list's distances and energies, per Mn or Cm atom, are from rougher runs with fewer k-points, on the structure relaxed from parallel spins. With the two compared states relaxed and with the full k-points, this state lies 4.6 meV per Mn or Cm atom below parallel spins. The list leaves out further states, from −1.0 up.", "The Mn ions lie on a symmetry axis and, by a rough count from the net moment, may have their d level partly filled, and no run started from a Jahn–Teller distortion that alternates from ion to ion. So r²SCAN+U could have missed a gap that needs such a distortion, or an order of the orbitals or charges.", "The electrons with a U may settle in several states, and this is the lowest that a search found in this cell.", "It is a half-metal, with its gap in the spin of the negative moments.", "The crystal comes out as a metal with its U, which suits insulators: a U favours moments, and an order of charges or orbitals that would open a gap can be missed."]}}